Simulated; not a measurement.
{"formula": "LaAgSnTe3", "space_group": "P2_1/m", "property": "orbital make-up of the electronic states", "method": {"name": "r²SCAN+rVV10, with Löwdin's projections of the states", "program": "our DFT code", "known_error": "In our tests on 61 crystals, our DFT code and VASP agreed within 0.05 eV on a centre and 1 point on a share nine times in ten, but another choice of orbitals often changes a share by 10 to 60% of itself, and typically moves a centre by 0.1 eV, or by 0.3 for an early metal's d and 0.7 for a metal's p."}, "notes": ["Our DFT code projects the states on free atoms' orbitals, made orthogonal by Löwdin's method, and our own script averages over energy, so counts and shares are approximate.", "A shell's centre is the mean energy of the middle 80% of its filled states, over all its element's atoms, and its marks are the means around their 10% and 90% points. Its count includes its share of the bonds, so a formally empty shell has one too.", "Energies are from the valence-band top, and states are counted down to −12 eV, or −17 for La 5d, Sn 5s, Sn 5p, Te 5s and Te 5p. A shell may have gaps between its marks, so its centre is a mean and needn't be a level. Weight in a distant band can pull a mark far out, and the centre too.", "The shares of the highest filled and the lowest empty state are means over any states that are degenerate with them. Those within 0.3 eV can differ, since a flatter band nearby can outweigh that state.", "The rest of the states lies in shells that aren't named, such as most elements' outer s, or in no orbital, as between the atoms. Most metals' empty p shells aren't projected on, so their neighbours' counts and shares take in part of that weight.", "The d shell of La is wide enough to take in part of the neighbours' states, so its weight in the filled states can be too high.", "The f shell of La is empty in the free atom, so its count is mixed in from other states, and its weight in the filled states depends much on the projection.", "r²SCAN puts the empty f levels of La too low, so their share of the lowest empty states can be too high.", "These states are calculated without spin–orbit coupling, which would split Sn 5p and Te 5p.", "The remaining notes are on the crystal's structure and ground state.", "r²SCAN+rVV10 puts Cu's and Ag's filled d levels too high, so such a compound's gap is typically 0.6 to 1.1 eV too narrow, and can close."], "values": {"filled_shells": {"Ag 4d": {"electrons_per_atom": 9.9, "centre_eV": -4.57, "lower_mark_eV": -5.2, "upper_mark_eV": -3.0}, "La 5d": {"electrons_per_atom": 1.9, "centre_eV": null, "lower_mark_eV": null, "upper_mark_eV": -0.9}, "La 4f": {"electrons_per_atom": 0.2, "centre_eV": -1.64, "lower_mark_eV": -4.6, "upper_mark_eV": -0.5}, "Sn 5s": {"electrons_per_atom": 1.9, "centre_eV": -5.9, "lower_mark_eV": -9.1, "upper_mark_eV": -0.7}, "Sn 5p": {"electrons_per_atom": 1.9, "centre_eV": null, "lower_mark_eV": null, "upper_mark_eV": -1.8}, "Te 5s": {"electrons_per_atom": 1.7, "centre_eV": -11.17, "lower_mark_eV": -11.7, "upper_mark_eV": -8.6}, "Te 5p": {"electrons_per_atom": 4.5, "centre_eV": -2.55, "lower_mark_eV": -5.0, "upper_mark_eV": -0.9}}, "shares_within_0.3_eV_of_the_valence_band_top_percent": {"Te 5p": 57, "Sn 5s": 20, "La 5d": 10, "La 4f": 4, "Sn 5p": 3, "Ag 4d": 2, "Te 5s": 1, "the rest": 4}, "shares_within_0.3_eV_of_the_conduction_band_bottom_percent": {"La 5d": 56, "Te 5p": 13, "Sn 5p": 9, "La 4f": 7, "Te 5s": 2, "Ag 4d": 1, "Sn 5s": 1, "the rest": 11}, "shares_of_the_highest_filled_state_percent": {"Te 5p": 57, "Sn 5s": 21, "La 5d": 10, "La 4f": 4, "Ag 4d": 2, "Sn 5p": 1, "Te 5s": 1, "the rest": 4}, "shares_of_the_lowest_empty_state_percent": {"La 5d": 58, "Te 5p": 12, "Sn 5p": 9, "La 4f": 4, "Te 5s": 2, "Ag 4d": 1, "the rest": 14}}, "structure": {"cell": {"a": 9.117, "b": 4.36, "c": 9.734, "beta": 102.48}, "sites": [["Ag", "2e", 0.0784, 0.25, 0.0772], ["La", "2e", 0.1764, 0.25, 0.7387], ["Sn", "2e", 0.6628, 0.25, 0.6546], ["Te", "2e", 0.0931, 0.25, 0.3746], ["Te", "2e", 0.5832, 0.25, 0.3354], ["Te", "2e", 0.7512, 0.25, 0.0018]], "relaxed_in": "r²SCAN+rVV10", "starting_structure": "a calculated one from the Alexandria database"}, "ground_state": {"method": "r²SCAN+rVV10", "program": "our DFT code", "energy_above_hull_meV_per_atom": 41, "magnetic_order": "none"}, "notes_on_the_results": {"notes": ["Part of La 5d lies far down, among the s bands, which pull its lower mark down to −9.2 eV, and can pull its centre too, which comes out at −2.95 eV, so neither is given as a value.", "Part of Sn 5p lies far down, among the s bands, which pull its lower mark down to −10.7 eV, and can pull its centre too, which comes out at −4.05 eV, so neither is given as a value."]}, "run_times": {"this_property": ["Our DFT code, r²SCAN+rVV10 single point with density of states (12 atoms, 54 k-points, 546-point k-mesh for the density of states): 41 s on 16 vCPUs (AMD EPYC)."]}}